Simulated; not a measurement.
{"formula": "CuCdSnO4", "space_group": "Imma", "property": "relaxed structure and formation energy", "method": {"name": "r²SCAN", "program": "dft", "known_error": "On oxides and halides in our tests, it missed measured formation enthalpies by 0.07 eV per atom and volumes by 1% on average. Its competing phases and elements may have used any of our builds. Put on one zero, their energies agreed within 0.13 meV per atom in nine of ten, but about one magnetic run in fifty ended in another state."}, "notes": ["A learned potential took the relaxation's first steps, and DFT finished it. No distortion of lower symmetry was looked for, except any that an order of spins or orbitals brings, so the crystal may be unstable against one.", "The values with spin–orbit coupling rest on a further run, with no atom moved and the spins started along c. All the others leave it out.", "The hull is built from a list of measured and predicted phases of these elements, in the same method. Most of those were relaxed by a learned potential and then loosely by DFT, which in a few left the potential's cell as it was.", "In our tests the cohesive energies of 22 transition metals missed by 0.4 eV per atom on average, and a compound carries its elements' errors in proportion.", "A label such as O1 counts that element's sites, in the structure's order.", "The formation energy is relative to fcc Cu, hcp Cd, grey Sn and O₂ molecules.", "Our list of phases has no other structure of this formula, so none was compared.", "Its gap is called direct or indirect in the zone of the magnetic cell, which is twice as large as the crystal's primitive cell and folds its bands.", "r²SCAN can choose the wrong magnetic order, or give one to a crystal that really has none."], "caution": "Some of these results are doubtful; see the notes after them.", "values": {"formation_energy_eV_per_atom": -1.359, "energy_above_hull_meV_per_atom": 36, "cohesive_energy_eV_per_atom": 4.16, "band_gap_eV": 0.99, "gap_is_direct": true, "least_direct_gap_eV": 0.99, "density_g_per_cm3": 6.66, "volume_Å3_per_atom": 12.78, "magnetic_order": "antiferromagnetic", "kind_of_order_is_decided_in_this_method": true, "net_moment_μB_per_formula_unit": 0.0, "formation_energy_with_spin_orbit_eV_per_atom": -1.355, "band_gap_with_spin_orbit_eV": 0.98, "dimensions_of_bonding": 3, "is_polar": false, "nearest_neighbours_Å": {"Cu–O": 2.0, "Sn–O": 2.07, "Cd–O": 2.16}, "neighbours": {"Cu": "6 O (4 at 2.00 and 2 at 2.51 Å) [CuO₆ octahedron, uneven bonds, angles 78 to 102°]", "Cd": "4 O (2 at 2.16 and 2 at 2.19 Å) [CdO₄ tetrahedron, angles 97 to 113°]", "Sn": "6 O (4 at 2.07 and 2 at 2.10 Å) [SnO₆ octahedron, angles 81 to 99°]", "O1": "2 Cu at 2.00 Å, 1 Sn at 2.10 Å and 1 Cd at 2.19 Å", "O2": "2 Sn at 2.07 Å, 1 Cd at 2.16 Å and 1 Cu at 2.51 Å"}, "shortest_distances_of_other_pairs_Å": {"Cu–Cu": 2.96, "Sn–Sn": 3.13, "Cu–Sn": 3.23, "Cd–Cd": 3.45, "Cu–Cd": 3.57, "Cd–Sn": 3.64}, "lowest_mixture_of_other_formulas": [{"formula": "Cd2SnO4", "space_group": "Pbam", "share_of_atoms": 0.5, "formation_energy_eV_per_atom": -1.549, "structure_is_from": "the Materials Project"}, {"formula": "CuO", "space_group": "C2/c", "share_of_atoms": 0.286, "formation_energy_eV_per_atom": -0.771, "structure_is_from": "the Materials Project"}, {"formula": "SnO2", "space_group": "P4_2/mnm", "share_of_atoms": 0.214, "formation_energy_eV_per_atom": -1.869, "structure_is_from": "the Materials Project"}], "energy_above_that_mixture_meV_per_atom": 36}, "structure": {"cell": {"a": 5.926, "b": 6.254, "c": 9.653}, "sites": [["Cu", "4c", 0.25, 0.25, 0.25], ["Cd", "4e", 0, 0.25, 0.6589], ["Sn", "4a", 0, 0, 0], ["O", "8h", 0, 0.0423, 0.2157], ["O", "8i", 0.2272, 0.25, 0.9902]], "relaxed_in": "r²SCAN", "before_relaxation": {"source": "a calculated one from the Alexandria database", "space_group": "Imma", "cell": {"a": 6.011, "b": 6.332, "c": 9.832}, "sites": [["Cu", "4c", 0.25, 0.25, 0.25], ["Cd", "4e", 0, 0.25, 0.659], ["Sn", "4a", 0, 0, 0], ["O", "8h", 0, 0.0428, 0.2153], ["O", "8i", 0.2275, 0.25, 0.9897]]}}, "notes_on_the_results": {"notes": ["Through its 6 O, Cu shares edges with 2 Cu and 4 Sn, and corners with 6 Cd. Through its 4 O, Cd shares corners with 6 Cu and 6 Sn. Through its 6 O, Sn shares edges with 4 Cu and 2 Sn, and corners with 6 Cd.", "Without a U, the gap in r²SCAN of a compound with moments on an open d shell can be several times too narrow."]}, "run_times": {"relaxation_and_ground_state": ["The learned potential PET-MAD, first guess at the structure, which DFT may not use (14 atoms): 9 s on 4 vCPUs (Intel Xeon).", "r²SCAN single point, 9 runs: from 8 s (14 atoms, 72 k-points, light settings) to 32 s (28 atoms, 36 k-points, spin-polarised, light settings) on 4 vCPUs (Intel Xeon), summing to 3.0 min.", "r²SCAN single point, 9 runs (spin-polarised): from 5 s (28 atoms, 48 k-points, light settings) to 50 s (28 atoms, 128 k-points) on 16 vCPUs, summing to 3.0 min.", "r²SCAN relaxation, 2 runs (spin-polarised): 8 s (14 atoms, 5×5×5 k-mesh, 6 steps) and 38 s (28 atoms, 63 k-points, 5 steps) on 16 vCPUs.", "r²SCAN single point with band energies, 4 runs (28 atoms, spin-polarised): from 21 s (128 k-points, bands at 16 k-points) to 2.7 min (128 k-points, bands at 117 k-points) on 16 vCPUs, summing to 5.1 min.", "r²SCAN+SOC single point with band energies (28 atoms, 36 k-points, bands at 13 k-points): 26 s on 16 vCPUs (AMD EPYC).", "Together these used 2.7 vCPU-hours."]}}